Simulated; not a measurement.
{"formula": "NbCo2", "space_group": "P6_3/mmc", "property": "Raman spectrum", "method": {"name": "harmonic modes at Γ, from force constants by displacements in r²SCAN", "program": "The DFT code, with our own scripts for the modes and their symmetries", "known_error": "In our tests on 8 metals, half of 23 measured Raman lines were met within 2.1%, but three were 13 to 15% off."}, "notes": ["The lines' areas aren't calculated.", "Scattering by magnons is left out.", "The k-points can move a metal's low modes far: in our tests a denser mesh raised one by half in one metal, and made a large imaginary one real in another.", "The remaining notes are on the crystal's structure and ground state.", "r²SCAN puts the magnetic metals Cr, Fe and Co too low in energy beside many of their compounds, so one that has been made can seem unstable, most of all where that element is among its competing phases.", "r²SCAN can give a metal moments that are too large, or that the real one lacks, and can choose the wrong order."], "caution": "Some of these results are doubtful; see the notes after them.", "values": {"lines_allowed_by_symmetry": 7, "strongest_line_cm-1": null, "strongest_line_percent_of_area": null, "strongest_line_efficiency_1e-9_per_cm_per_sr": null, "total_efficiency_1e-9_per_cm_per_sr": null, "lines": [{"frequency_cm-1": 111, "symmetry": "E2g", "kinetic_energy_and_motion": "Co 87%"}, {"frequency_cm-1": 146, "symmetry": "E1g", "kinetic_energy_and_motion": "Nb 100%"}, {"frequency_cm-1": 159, "symmetry": "E2g", "kinetic_energy_and_motion": "Nb 60%, Co 40%"}, {"frequency_cm-1": 164, "symmetry": "A1g", "kinetic_energy_and_motion": "Nb 100%"}, {"frequency_cm-1": 204, "symmetry": "E1g", "kinetic_energy_and_motion": "Co 100%"}, {"frequency_cm-1": 248, "symmetry": "E2g", "kinetic_energy_and_motion": "Co 73%, Nb 27%"}, {"frequency_cm-1": 323, "symmetry": "A1g", "kinetic_energy_and_motion": "Co 100%"}], "optical_modes_by_where_symmetry_allows_them": {"Raman": "2A1g + 2E1g + 3E2g", "infrared": "2A2u + 3E1u", "neither Raman nor infrared": "A2g + 2B1g + B1u + 3B2u + 3E2u"}}, "structure": {"cell": {"a": 4.792, "c": 7.901}, "sites": [["Nb", "4f", "1/3", "2/3", 0.0598], ["Co", "2a", 0, 0, 0], ["Co", "6h", 0.8309, 0.6618, 0.25]], "relaxed_in": "r²SCAN", "starting_structure": "a calculated one from the Materials Project"}, "ground_state": {"method": "r²SCAN", "program": "dft", "energy_above_hull_meV_per_atom": 17, "magnetic_order": "ferromagnetic"}, "notes_on_the_results": {"notes": ["In r²SCAN the crystal has no gap, so any laser would be in resonance.", "A separate calculation of its harmonic spectrum, by frozen waves, found no imaginary mode at its own wavevectors."]}, "run_times": {"this_property": ["r²SCAN finite-difference Γ-point phonons with their ground state (12 atoms, 847 k-points, spin-polarised): 7.6 min on 16 vCPUs (AMD EPYC)."]}}